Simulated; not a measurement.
{"property": "core-level binding energies and their shifts (XPS)", "surface": "bare monoclinic HfO₂(-111)", "species": "What this step leaves on the surface.", "step": "Dissociative adsorption, on bare monoclinic HfO₂(-111): GaEt₃ dissociates at its bond to Et", "equation": "GaEt₃ → GaEt₂* + Et*", "notation": "A star marks what is bound to the surface. Et is ethyl.", "molecules": ["GaEt₃, triethylgallium (TEGa)"], "structure_from": "r²SCAN+rVV10 in our DFT code relaxed it, after a search with a learned potential. In that functional the step's energy is -1.69 eV, where a negative one is downhill. That doesn't show that the step occurs, and the product may have lower forms.", "series": ["Core levels after a step on several surfaces: GaEt₃ dissociates at its bond to Et, changing the surface", "Core levels after a step on bare monoclinic HfO₂(-111): MEt₃ dissociates at its bond to Et, changing the central atom M", "Core levels after a step on bare monoclinic HfO₂(-111): GaL₃ dissociates at its bond to L, changing the ligand L"], "slab": "The slab was cut from the bulk crystal, with 3 trilayers, of which the lowest is held. Its back is bare and relaxed. Here its cell has 72 O, 36 Hf, Ga, 6 C and 15 H in all, on 1.31 nm², which makes 0.76 of the added species per nm².", "definition": "A binding energy is the energy that takes one electron out of that atom's core shell, with the other electrons relaxed and the nuclei held, as in the main line of an X-ray photoelectron spectrum (XPS). It counts from the clean face's vacuum level, with the substrate's own lines held where they are on the clean face, as spectra are aligned in practice. A measured spectrum counts from the sample's Fermi level, and so lies several eV lower, so it's the distances between the lines here, the substrate's included, that compare with one. A shift is this line less the other, so that a positive one is a higher binding energy. Its initial-state part is the change in the depth of the shell's Kohn–Sham level without a hole, and its final-state part is the rest, which is negative where the hole is better screened. Satellites, multiplets and vibrations are left out.", "method": "Plane-wave PAW DFT in VASP 6.6.1, in r²SCAN, HSE06 and PBEsol, all on that one structure, with a cutoff of 450 eV, real-space projectors, Gaussian smearing of 0.05 eV, the Γ point, and the Coulomb kernel cut off across the vacuum. The PAW files are O, Hf_sv_GW, Ga_d, C and H. Each energy is the difference of two self-consistent total energies, with and without the hole (ΔSCF). The hole is spherical and has no spin, and the rest of the core is frozen. The runs have no spin. The electron leaves the slab. Our own classical correction turns the thin slab, with a hole in every cell, into a thick solid with one hole. It treats the hole as a charge in a layered dielectric (after Komsa and Pasquarello, Phys. Rev. Lett. 110, 095505, 2013), whose permittivity is the slab's own answer to a field in r²SCAN. With a hole the bands' fillings are held, with few or no empty bands, so VASP's warnings of too few bands and of their order are expected. The energy is minimised until a step gains under 3 meV, or for at most 16 steps (twice, if those still gain over 30), in PBEsol from the ground state's orbitals, and then in each other functional from the last one's. That aims at the state which grows out of the ground state, though where the hole pulls an empty level down, electrons can drift into it. Charges are Bader's, from critic2, and count the hole's own. They're only a rough guide to a shift, since a hole makes its atom's basin swell, and the border between two atoms of one element moves easily. So a species' gain of Bader electrons overstates what the hole draws from the slab, most of all where its atom is bonded to the surface. A bond here is a distance within about 0.4 Å of the sum of two covalent radii.", "scale": "The calculation gives only differences, so each functional is made to match one measured line of each element, which no shift depends on: Ga 2p3/2 at 1116.4 eV from the Fermi level in gallium (as given by the X-Ray Data Booklet), with HSE06 made to match r²SCAN on GaMe3 gas instead; C 1s at 290.84 eV in CH4 gas (as given by Wang and Chong, 2025); Hf 4f7/2 at 14.2 eV from the Fermi level in hafnium (as given by the X-Ray Data Booklet), with HSE06 made to match r²SCAN on HfCl4 gas instead; O 1s at 539.9 eV in H2O gas (as given by Ozaki et al., 2016). ", "known_errors": "Our lab check was on OH, water and small molecules on oxides, half of them on TiO₂. r²SCAN missed 14 measured shifts between two lines of one element in one sample by 0.30 eV on average, or 11% of their mean size (HSE06 by 0.31 eV and PBEsol by 0.29 eV), and by 1.1 at most, and had the right sign in 14 of the 14 of 0.2 eV or more. It missed 4 distances between lines of unlike elements by 0.34 eV on average, or 0.16% (HSE06 by 0.26 eV and PBEsol by 0.53 eV), and by 0.5 at most. That met our own marks. It had no case like this one, with such a species on this sort of substrate, so these values' errors may be larger. A transition metal's own line in a compound is less sure: r²SCAN missed 6 measured shifts of Ti, Cr, Fe and Co between gases by 0.45 eV on average, or 18% (HSE06 by 0.30 eV). The scale of Ga and Hf is set in a metallic crystal, and carries over to other materials less well. On such scales r²SCAN's binding energies of gases were off from measurements by -0.1 to +0.1 eV for Sn, -1.2 to -0.3 eV for Ti, -1.1 to -0.3 eV for Cr, +0.3 to +0.4 eV for Fe and +0.2 to +0.9 eV for Co (at most 0.3%), and no other element was tested. A distance between such a line and another element's has that error too, and shifts between like compounds should be surer. On the molecules by which we chose the PAW files, r²SCAN's shifts differed on average from those of all-electron PySCF, whose whole core relaxes, by 0.04 eV for Ga (2%; 4 molecules; 0.29 eV in the final-state part alone), 0.05 eV for C (1%; 10 molecules; 0.03 eV in the final-state part alone), 0.04 eV for Hf (2%; 3 molecules; 0.25 eV in the final-state part alone) and 0.03 eV for O (2%; 8 molecules; 0.05 eV in the final-state part alone). In tests on a few insulators and semiconductors, a line moved by 0.03 eV on average and 0.16 at most with the holes twice as far apart, at the same coverage (21 holes, in PBEsol); by 0.03 eV on average and 0.10 at most with a thicker slab (9 holes, in PBEsol); by 0.01 eV on average and 0.08 at most with a finer k-mesh (15 holes, in PBEsol); by 0.03 eV on average and 0.13 at most with a cutoff of 600 eV and exact projectors (9 holes, in r²SCAN). Between our thin slabs of one compound, the distance of the substrate's own lines from each other varies by up to about 0.4 eV (0.7 in SrTiO₃). No shift of a surface species from a free molecule was checked against measurements, and such a one also has the error of the face's vacuum level. The lines are for this coverage, and include the field of the species in the other cells. In three PBEsol tests outside metals, a quarter of the coverage moved a line by 0.14 to 0.37 eV, or 14 to 27% of the species' change to the vacuum level. A line also depends on its structure: bonds 0.02 Å shorter moved one molecule's Hf 4f by 0.22 eV.", "substrate": {"about": "Its own lines are of a hole on one atom near the clean slab's middle, which is only 4 Å under its outermost atoms, moved by their initial-state shifts to the mean of that element's atoms there.", "binding_energy_eV": {"Hf 4f7/2": {"r²SCAN": 21.57, "HSE06": 21.54, "PBEsol": 21.24}, "O 1s": {"r²SCAN": 535.48, "HSE06": 535.48, "PBEsol": 535.65}}, "standard_deviation_of_those_atoms'_levels_in_r²SCAN_eV": {"Hf": 0.1, "O": 0.33}, "electronic_permittivity_in_the_slab's_middle_in_r²SCAN": 4.6, "change_of_the_vacuum_level_from_the_clean_face's_in_r²SCAN_eV": -0.19}, "lines": [{"line": "Ga 2p3/2", "atom": "Ga1", "which_is": "Ga in C4H10Ga, bonded to 2 C, and to 2 O of the surface", "atoms_like_it_with_itself": 1, "bond_lengths_ang": {"C": [1.97, 1.98], "surface O": [1.91, 2.1]}, "height_over_the_clean_face's_outermost_heavy_atom_ang": 1.3, "binding_energy_eV": {"r²SCAN": 1122.02, "HSE06": 1122.05, "PBEsol": 1121.9}, "shifts": [{"from": "free GaEt3's Ga bonded to 3 C", "eV": {"r²SCAN": -0.74, "HSE06": -0.71, "PBEsol": -0.76}, "initial-state_part_in_r²SCAN_eV": 0.26, "final-state_part_in_r²SCAN_eV": -1.0}], "in_r²SCAN": {"bader_charge_without_and_with_the_hole_e": [1.44, 1.74], "species'_gain_of_bader_electrons_with_the_hole": 0.25, "correction_for_the_hole's_images_already_included_eV": 2.56}}, {"line": "C 1s", "atom": "C2", "which_is": "C in C2H5, bonded to 2 H and C, and to Hf of the surface", "atoms_like_it_with_itself": 1, "bond_lengths_ang": {"H": [1.09, 1.1], "C": [1.53], "surface Hf": [2.26]}, "height_over_the_clean_face's_outermost_heavy_atom_ang": 1.4, "binding_energy_eV": {"r²SCAN": 287.51, "HSE06": 287.54, "PBEsol": 287.67}, "shifts": [{"from": "free GaEt3's C bonded to 2 H, C and Ga", "eV": {"r²SCAN": -1.97, "HSE06": -1.97, "PBEsol": -1.94}, "initial-state_part_in_r²SCAN_eV": -0.79, "final-state_part_in_r²SCAN_eV": -1.18}], "in_r²SCAN": {"bader_charge_without_and_with_the_hole_e": [-0.36, -1.15], "species'_gain_of_bader_electrons_with_the_hole": 0.29, "correction_for_the_hole's_images_already_included_eV": 2.55}}, {"line": "C 1s", "atom": "C3", "which_is": "C in C4H10Ga, bonded to 2 H, C and Ga", "atoms_like_it_with_itself": 2, "bond_lengths_ang": {"H": [1.09, 1.09], "C": [1.53], "Ga": [1.97]}, "height_over_the_clean_face's_outermost_heavy_atom_ang": 2.2, "binding_energy_eV": {"r²SCAN": 289.02, "HSE06": 289.05, "PBEsol": 289.12}, "shifts": [{"from": "free GaEt3's C bonded to 2 H, C and Ga", "eV": {"r²SCAN": -0.46, "HSE06": -0.47, "PBEsol": -0.49}, "initial-state_part_in_r²SCAN_eV": 0.59, "final-state_part_in_r²SCAN_eV": -1.05}], "in_r²SCAN": {"bader_charge_without_and_with_the_hole_e": [-0.35, -1.16], "species'_gain_of_bader_electrons_with_the_hole": 0.16, "correction_for_the_hole's_images_already_included_eV": 2.69}}, {"line": "C 1s", "atom": "C4", "which_is": "C in C2H5, bonded to 3 H and C", "atoms_like_it_with_itself": 1, "bond_lengths_ang": {"H": [1.09, 1.1, 1.11], "C": [1.53]}, "height_over_the_clean_face's_outermost_heavy_atom_ang": 1.6, "binding_energy_eV": {"r²SCAN": 289.32, "HSE06": 289.33, "PBEsol": 289.32}, "shifts": [{"from": "free GaEt3's C bonded to 3 H and C", "eV": {"r²SCAN": -1.0, "HSE06": -1.01, "PBEsol": -1.02}, "initial-state_part_in_r²SCAN_eV": 0.42, "final-state_part_in_r²SCAN_eV": -1.42}], "in_r²SCAN": {"bader_charge_without_and_with_the_hole_e": [0.02, -1.07], "species'_gain_of_bader_electrons_with_the_hole": 0.19, "correction_for_the_hole's_images_already_included_eV": 2.58}}, {"line": "C 1s", "atom": "C5", "which_is": "C in C4H10Ga, bonded to 3 H and C", "atoms_like_it_with_itself": 1, "bond_lengths_ang": {"H": [1.09, 1.09, 1.1], "C": [1.53]}, "height_over_the_clean_face's_outermost_heavy_atom_ang": 2.2, "binding_energy_eV": {"r²SCAN": 289.68, "HSE06": 289.68, "PBEsol": 289.67}, "shifts": [{"from": "free GaEt3's C bonded to 3 H and C", "eV": {"r²SCAN": -0.64, "HSE06": -0.65, "PBEsol": -0.67}, "initial-state_part_in_r²SCAN_eV": 0.51, "final-state_part_in_r²SCAN_eV": -1.15}], "in_r²SCAN": {"bader_charge_without_and_with_the_hole_e": [0.05, -1.07], "species'_gain_of_bader_electrons_with_the_hole": 0.13, "correction_for_the_hole's_images_already_included_eV": 2.71}}, {"line": "C 1s", "atom": "C6", "which_is": "C in C4H10Ga, bonded to 3 H and C", "atoms_like_it_with_itself": 1, "bond_lengths_ang": {"H": [1.09, 1.09, 1.1], "C": [1.53]}, "height_over_the_clean_face's_outermost_heavy_atom_ang": 2.3, "binding_energy_eV": {"r²SCAN": 290.01, "HSE06": 290.02, "PBEsol": 289.98}, "shifts": [{"from": "free GaEt3's C bonded to 3 H and C", "eV": {"r²SCAN": -0.31, "HSE06": -0.31, "PBEsol": -0.36}, "initial-state_part_in_r²SCAN_eV": 0.89, "final-state_part_in_r²SCAN_eV": -1.2}], "in_r²SCAN": {"bader_charge_without_and_with_the_hole_e": [-0.02, -1.05], "species'_gain_of_bader_electrons_with_the_hole": 0.14, "correction_for_the_hole's_images_already_included_eV": 2.71}}, {"line": "Hf 4f7/2", "atom": "Hf7", "which_is": "surface Hf bonded to 6 O, and to C of the species", "atoms_like_it_with_itself": 1, "bond_lengths_ang": {"O": [2.11, 2.17, 2.2, 2.21, 2.25, 2.32], "species C": [2.26]}, "height_over_the_clean_face's_outermost_heavy_atom_ang": -0.7, "binding_energy_eV": {"r²SCAN": 21.09, "HSE06": 21.04, "PBEsol": 20.81}, "shifts": [{"from": "the substrate's own line", "eV": {"r²SCAN": -0.48, "HSE06": -0.5, "PBEsol": -0.43}, "initial-state_part_in_r²SCAN_eV": -0.51, "final-state_part_in_r²SCAN_eV": 0.03}], "in_r²SCAN": {"bader_charge_without_and_with_the_hole_e": [2.59, 2.66], "correction_for_the_hole's_images_already_included_eV": 2.36}}, {"line": "O 1s", "atom": "O8", "which_is": "surface O bonded to 3 Hf, and to Ga of the species", "atoms_like_it_with_itself": 1, "bond_lengths_ang": {"Hf": [2.16, 2.21, 2.39], "species Ga": [2.1]}, "height_over_the_clean_face's_outermost_heavy_atom_ang": -0.3, "binding_energy_eV": {"r²SCAN": 535.49, "HSE06": 535.48, "PBEsol": 535.63}, "shifts": [{"from": "the substrate's own line", "eV": {"r²SCAN": 0.0, "HSE06": 0.0, "PBEsol": -0.02}, "initial-state_part_in_r²SCAN_eV": 0.01, "final-state_part_in_r²SCAN_eV": -0.01}], "in_r²SCAN": {"bader_charge_without_and_with_the_hole_e": [-1.37, -0.84], "correction_for_the_hole's_images_already_included_eV": 2.37}}, {"line": "O 1s", "atom": "O9", "which_is": "surface O bonded to 2 Hf, and to Ga of the species", "atoms_like_it_with_itself": 1, "bond_lengths_ang": {"Hf": [2.03, 2.17], "species Ga": [1.91]}, "height_over_the_clean_face's_outermost_heavy_atom_ang": 0.0, "binding_energy_eV": {"r²SCAN": 534.85, "HSE06": 534.8, "PBEsol": 535.03}, "shifts": [{"from": "the substrate's own line", "eV": {"r²SCAN": -0.64, "HSE06": -0.68, "PBEsol": -0.62}, "initial-state_part_in_r²SCAN_eV": -0.78, "final-state_part_in_r²SCAN_eV": 0.14}], "in_r²SCAN": {"bader_charge_without_and_with_the_hole_e": [-1.29, -0.78], "correction_for_the_hole's_images_already_included_eV": 2.4}}], "agreement_of_the_functionals": {"shifts_whose_sign_they_agree_on": 8, "shifts_whose_sign_they_disagree_on": 0, "other_shifts_within_0.1_eV_of_zero_in_one_or_more": 1, "their_mean_span": "0.04 eV, or 6% of the shifts' mean size"}, "clean_face's_top_atoms'_binding_energies_in_r²SCAN_eV": ["O bonded to 2 Hf, 0.0 Å deep: 534.35", "Hf bonded to 6 O, 1.4 Å deep: 21.67", "O bonded to 3 Hf, 0.5 Å deep: 535.17", "Hf bonded to 7 O, 1.4 Å deep: 21.33", "O bonded to 4 Hf, 2.2 Å deep: 535.37", "O bonded to 3 Hf, 1.0 Å deep: 535.04", "O bonded to 3 Hf, 2.5 Å deep: 535.28"], "structure": {"about": "In Å, with z along the outward normal. The atoms with lines are numbered, and the rest of the species and the slab's nearest atoms follow.", "cell_ang": [[11.87, 0.0, 0.0], [-4.945, 11.033, 0.0], [0.0, 0.0, 22.0]], "atoms": ["Ga1 0.00 0.00 0.00", "C2 -3.90 1.22 0.13", "C3 0.88 1.52 0.88", "C4 -5.41 1.18 0.30", "C5 -1.90 -2.08 0.90", "C6 2.40 1.36 0.99", "Hf7 -3.17 1.40 -2.00", "O8 1.27 -0.41 -1.61", "O9 -1.34 0.48 -1.27", "H -5.75 1.03 1.33", "H -5.91 2.10 -0.05", "H -5.87 0.32 -0.24", "H -3.46 0.33 0.60", "H -3.51 2.09 0.68", "H 2.91 1.31 0.02", "H 2.87 2.20 1.51", "H 2.68 0.44 1.51", "H 0.46 1.62 1.88", "H 0.64 2.45 0.35", "C -0.41 -1.82 0.66", "H -2.27 -1.51 1.76", "H -2.50 -1.75 0.04", "H -2.11 -3.13 1.09", "H -0.02 -2.54 -0.08", "H 0.16 -2.03 1.57", "Hf -0.52 -0.40 -2.91", "O -1.81 3.01 -2.18", "Hf 2.55 1.11 -2.46", "O -4.25 3.30 -1.80", "O -2.19 0.46 -3.74", "O -4.95 1.43 -3.37", "O -4.26 -0.65 -1.96", "Hf 2.53 -2.37 -2.18", "Hf -6.17 -0.14 -2.70", "O -8.14 -0.65 -2.22", "O 0.67 -2.19 -3.46", "O 0.52 1.54 -3.27", "O -1.69 -2.03 -2.47", "O 1.95 3.14 -1.88", "O -7.21 4.11 -1.30", "O 1.30 -4.20 -1.86", "O 4.53 1.66 -2.54", "Hf -3.71 -2.59 -2.47", "Hf -6.11 3.33 -2.74", "Hf -0.57 -3.80 -2.74", "O 2.58 0.73 -4.43", "Hf 0.08 3.54 -2.75", "Hf -3.04 4.79 -2.47", "O -2.45 -4.35 -2.21"]}, "run_times": ["the ground state of a slab in VASP, in PBEsol and then r²SCAN and then HSE06, with its answer to a field (130 atoms): 3,123 s on 16 vCPUs (Intel Xeon).", "a core hole of a slab in VASP, in PBEsol and then r²SCAN and then HSE06, 9 runs (130 atoms): 1,842 to 2,658 s each on 16 vCPUs (AMD EPYC, Intel Xeon)."]}